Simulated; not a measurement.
{"formula": "K3B3O4(OH)4·2H2O", "space_group": "Cmc2_1", "property": "infrared spectrum", "method": {"name": "r²SCAN, from the harmonic vibrations at Γ and the Born charges", "program": "dft", "known_error": "In our tests of r²SCAN on 200 measured infrared and Raman lines of 41 crystals, half of the frequencies were within 1.6% and nine in ten within 7%, soft ones worst, but no intensity was compared with a measurement."}, "notes": ["By symmetry, the optical modes are 34A2, seen in Raman spectra alone; and 37A1 + 33B1 + 37B2, seen in both Raman and infrared spectra.", "Only a few kinds of bond are examined in naming a mode's motion, so it may also stretch others.", "The lines are at their harmonic, transverse frequencies. Stability away from Γ wasn't calculated. Intensities are areas, averaged over directions and for a mole of the formula as it's written. A relative one has the largest as 100, and is null where symmetry forbids the line. Brackets give the direction of the field that is absorbed. Only the main shares of the kinetic energy are given.", "Harmonic stretches of bonds to H lie several per cent above the real ones.", "The remaining notes are on the crystal's structure and ground state.", "The gap in r²SCAN is typically 20 to 30% too narrow, by our tests."], "caution": "Some of these results are doubtful; see the notes after them.", "structure": {"cell": {"a": 13.612, "b": 7.797, "c": 8.989}, "sites": [["K", "4a", 0, 0.0623, 0], ["K", "8b", 0.2116, 0.4519, 0.0077], ["H", "8b", 0.0776, 0.272, 0.5356], ["H", "8b", 0.1007, 0.2225, 0.7596], ["H", "8b", 0.1601, 0.0484, 0.77], ["H", "8b", 0.2321, 0.2184, 0.2403], ["B", "4a", 0, 0.4779, 0.7421], ["B", "8b", 0.092, 0.2522, 0.3052], ["O", "4a", 0, 0.1685, 0.2745], ["O", "4a", 0, 0.3115, 0.697], ["O", "8b", 0.0882, 0.438, 0.2657], ["O", "8b", 0.1249, 0.2319, 0.4616], ["O", "8b", 0.1592, 0.1672, 0.8077], ["O", "8b", 0.169, 0.1677, 0.2122]], "relaxed_in": "r²SCAN", "starting_structure": "a measured one from the Crystallography Open Database"}, "values": {"infrared_active_lines": 107, "strongest_line_cm-1": 2901, "its_intensity_km_per_mol": 3355, "total_intensity_km_per_mol": 21610, "highest_polar_longitudinal_frequency_cm-1": 3509, "lines": [{"frequency_cm-1": 52, "symmetry": "A2", "relative_intensity": null, "raman_active": true, "kinetic_energy": "O 49%, K 42%"}, {"frequency_cm-1": 54, "symmetry": "A1 (∥ c)", "relative_intensity": 0, "raman_active": true, "kinetic_energy": "K 46%, O 44%"}, {"frequency_cm-1": 70, "symmetry": "A1 (∥ c)", "relative_intensity": 0, "raman_active": true, "kinetic_energy": "O 48%, K 43%"}, {"frequency_cm-1": 84, "symmetry": "B2 (∥ b)", "relative_intensity": 1, "raman_active": true, "kinetic_energy": "K 71%, O 24%"}, {"frequency_cm-1": 89, "symmetry": "B1 (∥ a)", "relative_intensity": 1, "raman_active": true, "kinetic_energy": "K 82%"}, {"frequency_cm-1": 94, "symmetry": "A1 (∥ c)", "relative_intensity": 0, "raman_active": true, "kinetic_energy": "K 85%"}, {"frequency_cm-1": 95, "symmetry": "A2", "relative_intensity": null, "raman_active": true, "kinetic_energy": "K 65%, O 29%"}, {"frequency_cm-1": 95, "symmetry": "B2 (∥ b)", "relative_intensity": 0, "raman_active": true, "kinetic_energy": "K 81%, O 16%"}, {"frequency_cm-1": 100, "symmetry": "A2", "relative_intensity": null, "raman_active": true, "kinetic_energy": "K 89%"}, {"frequency_cm-1": 102, "symmetry": "B1 (∥ a)", "relative_intensity": 0, "raman_active": true, "kinetic_energy": "K 75%, O 22%"}, {"frequency_cm-1": 105, "symmetry": "B2 (∥ b)", "relative_intensity": 0, "raman_active": true, "kinetic_energy": "O 71%, K 21%", "motion": "turns H₄B₃O₈ groups"}, {"frequency_cm-1": 114, "symmetry": "A1 (∥ c)", "relative_intensity": 2, "raman_active": true, "kinetic_energy": "K 83%"}, {"frequency_cm-1": 115, "symmetry": "A2", "relative_intensity": null, "raman_active": true, "kinetic_energy": "K 79%, O 18%"}, {"frequency_cm-1": 119, "symmetry": "A1 (∥ c)", "relative_intensity": 0, "raman_active": true, "kinetic_energy": "K 72%, O 26%"}, {"frequency_cm-1": 119, "symmetry": "B1 (∥ a)", "relative_intensity": 0, "raman_active": true, "kinetic_energy": "K 69%, O 27%"}, {"frequency_cm-1": 120, "symmetry": "B2 (∥ b)", "relative_intensity": 0, "raman_active": true, "kinetic_energy": "K 64%, O 31%"}, {"frequency_cm-1": 121, "symmetry": "A2", "relative_intensity": null, "raman_active": true, "kinetic_energy": "O 77%, K 16%"}, {"frequency_cm-1": 131, "symmetry": "B1 (∥ a)", "relative_intensity": 0, "raman_active": true, "kinetic_energy": "O 73%, K 24%", "motion": "bends H₄B₃O₈ groups"}, {"frequency_cm-1": 134, "symmetry": "A2", "relative_intensity": null, "raman_active": true, "kinetic_energy": "O 56%, K 38%"}, {"frequency_cm-1": 135, "symmetry": "B2 (∥ b)", "relative_intensity": 0, "raman_active": true, "kinetic_energy": "K 65%, O 32%"}, {"frequency_cm-1": 142, "symmetry": "B1 (∥ a)", "relative_intensity": 0, "raman_active": true, "kinetic_energy": "O 68%, K 25%"}, {"frequency_cm-1": 143, "symmetry": "A1 (∥ c)", "relative_intensity": 2, "raman_active": true, "kinetic_energy": "O 53%, K 42%"}, {"frequency_cm-1": 152, "symmetry": "B2 (∥ b)", "relative_intensity": 0, "raman_active": true, "kinetic_energy": "O 54%, K 44%"}, {"frequency_cm-1": 152, "symmetry": "B1 (∥ a)", "relative_intensity": 0, "raman_active": true, "kinetic_energy": "O 55%, K 40%"}, {"frequency_cm-1": 158, "symmetry": "A2", "relative_intensity": null, "raman_active": true, "kinetic_energy": "O 66%, K 29%"}, {"frequency_cm-1": 165, "symmetry": "B2 (∥ b)", "relative_intensity": 2, "raman_active": true, "kinetic_energy": "K 50%, O 40%"}, {"frequency_cm-1": 168, "symmetry": "B1 (∥ a)", "relative_intensity": 3, "raman_active": true, "kinetic_energy": "O 57%, K 36%"}, {"frequency_cm-1": 168, "symmetry": "A1 (∥ c)", "relative_intensity": 0, "raman_active": true, "kinetic_energy": "O 82%", "motion": "shifts H₂O groups"}, {"frequency_cm-1": 173, "symmetry": "A1 (∥ c)", "relative_intensity": 0, "raman_active": true, "kinetic_energy": "O 70%, K 25%"}, {"frequency_cm-1": 177, "symmetry": "B2 (∥ b)", "relative_intensity": 0, "raman_active": true, "kinetic_energy": "O 78%", "motion": "shifts H₂O groups"}, {"frequency_cm-1": 182, "symmetry": "A2", "relative_intensity": null, "raman_active": true, "kinetic_energy": "O 64%, K 30%"}, {"frequency_cm-1": 194, "symmetry": "B1 (∥ a)", "relative_intensity": 2, "raman_active": true, "kinetic_energy": "O 89%", "motion": "shifts H₂O groups"}, {"frequency_cm-1": 203, "symmetry": "A2", "relative_intensity": null, "raman_active": true, "kinetic_energy": "O 84%", "motion": "shifts H₂O groups"}, {"frequency_cm-1": 203, "symmetry": "A1 (∥ c)", "relative_intensity": 0, "raman_active": true, "kinetic_energy": "O 63%, K 29%"}, {"frequency_cm-1": 210, "symmetry": "B1 (∥ a)", "relative_intensity": 0, "raman_active": true, "kinetic_energy": "O 83%"}, {"frequency_cm-1": 211, "symmetry": "B2 (∥ b)", "relative_intensity": 0, "raman_active": true, "kinetic_energy": "O 56%, K 39%"}, {"frequency_cm-1": 213, "symmetry": "A2", "relative_intensity": null, "raman_active": true, "kinetic_energy": "O 86%"}, {"frequency_cm-1": 220, "symmetry": "B2 (∥ b)", "relative_intensity": 2, "raman_active": true, "kinetic_energy": "O 88%", "motion": "bends H₄B₃O₈ groups"}, {"frequency_cm-1": 222, "symmetry": "A1 (∥ c)", "relative_intensity": 1, "raman_active": true, "kinetic_energy": "O 81%"}, {"frequency_cm-1": 238, "symmetry": "B2 (∥ b)", "relative_intensity": 2, "raman_active": true, "kinetic_energy": "O 85%", "motion": "shifts H₂O groups"}, {"frequency_cm-1": 246, "symmetry": "A1 (∥ c)", "relative_intensity": 0, "raman_active": true, "kinetic_energy": "O 83%"}, {"frequency_cm-1": 262, "symmetry": "A2", "relative_intensity": null, "raman_active": true, "kinetic_energy": "O 85%", "motion": "shifts H₂O groups"}, {"frequency_cm-1": 268, "symmetry": "B1 (∥ a)", "relative_intensity": 0, "raman_active": true, "kinetic_energy": "O 86%", "motion": "shifts H₂O groups"}, {"frequency_cm-1": 274, "symmetry": "A1 (∥ c)", "relative_intensity": 0, "raman_active": true, "kinetic_energy": "O 90%", "motion": "shifts H₂O groups"}, {"frequency_cm-1": 279, "symmetry": "B2 (∥ b)", "relative_intensity": 1, "raman_active": true, "kinetic_energy": "O 88%", "motion": "shifts H₂O groups"}, {"frequency_cm-1": 343, "symmetry": "B1 (∥ a)", "relative_intensity": 2, "raman_active": true, "kinetic_energy": "O 92%", "motion": "bends H₄B₃O₈ groups"}, {"frequency_cm-1": 346, "symmetry": "A2", "relative_intensity": null, "raman_active": true, "kinetic_energy": "O 91%", "motion": "bends H₄B₃O₈ groups"}, {"frequency_cm-1": 350, "symmetry": "A2", "relative_intensity": null, "raman_active": true, "kinetic_energy": "O 89%", "motion": "bends H₄B₃O₈ groups"}, {"frequency_cm-1": 364, "symmetry": "B2 (∥ b)", "relative_intensity": 0, "raman_active": true, "kinetic_energy": "O 87%", "motion": "bends H₄B₃O₈ groups"}, {"frequency_cm-1": 365, "symmetry": "B1 (∥ a)", "relative_intensity": 0, "raman_active": true, "kinetic_energy": "O 86%", "motion": "bends H₄B₃O₈ groups"}, {"frequency_cm-1": 369, "symmetry": "A1 (∥ c)", "relative_intensity": 0, "raman_active": true, "kinetic_energy": "O 88%", "motion": "bends H₄B₃O₈ groups"}, {"frequency_cm-1": 388, "symmetry": "A1 (∥ c)", "relative_intensity": 0, "raman_active": true, "kinetic_energy": "O 93%", "motion": "bends H₄B₃O₈ groups"}, {"frequency_cm-1": 391, "symmetry": "B2 (∥ b)", "relative_intensity": 0, "raman_active": true, "kinetic_energy": "O 93%", "motion": "bends H₄B₃O₈ groups"}, {"frequency_cm-1": 408, "symmetry": "A2", "relative_intensity": null, "raman_active": true, "kinetic_energy": "O 97%", "motion": "bends H₄B₃O₈ groups"}, {"frequency_cm-1": 412, "symmetry": "B1 (∥ a)", "relative_intensity": 0, "raman_active": true, "kinetic_energy": "O 96%", "motion": "bends H₄B₃O₈ groups"}, {"frequency_cm-1": 430, "symmetry": "A1 (∥ c)", "relative_intensity": 0, "raman_active": true, "kinetic_energy": "O 87%", "motion": "bends H₄B₃O₈ groups"}, {"frequency_cm-1": 436, "symmetry": "B2 (∥ b)", "relative_intensity": 0, "raman_active": true, "kinetic_energy": "O 90%", "motion": "bends H₄B₃O₈ groups"}, {"frequency_cm-1": 477, "symmetry": "A1 (∥ c)", "relative_intensity": 0, "raman_active": true, "kinetic_energy": "O 83%, B 16%", "motion": "bends H₄B₃O₈ groups"}, {"frequency_cm-1": 488, "symmetry": "B2 (∥ b)", "relative_intensity": 0, "raman_active": true, "kinetic_energy": "O 81%, B 16%", "motion": "bends H₄B₃O₈ groups"}, {"frequency_cm-1": 504, "symmetry": "B1 (∥ a)", "relative_intensity": 0, "raman_active": true, "kinetic_energy": "O 85%", "motion": "bends H₄B₃O₈ groups"}, {"frequency_cm-1": 504, "symmetry": "A2", "relative_intensity": null, "raman_active": true, "kinetic_energy": "O 85%", "motion": "bends H₄B₃O₈ groups"}, {"frequency_cm-1": 541, "symmetry": "B1 (∥ a)", "relative_intensity": 0, "raman_active": true, "kinetic_energy": "O 81%", "motion": "bends H₄B₃O₈ groups"}, {"frequency_cm-1": 543, "symmetry": "A2", "relative_intensity": null, "raman_active": true, "kinetic_energy": "O 80%", "motion": "bends H₄B₃O₈ groups"}, {"frequency_cm-1": 567, "symmetry": "A1 (∥ c)", "relative_intensity": 0, "raman_active": true, "kinetic_energy": "O 88%", "motion": "bends H₄B₃O₈ groups"}, {"frequency_cm-1": 569, "symmetry": "B2 (∥ b)", "relative_intensity": 0, "raman_active": true, "kinetic_energy": "O 88%", "motion": "bends H₄B₃O₈ groups"}, {"frequency_cm-1": 608, "symmetry": "B1 (∥ a)", "relative_intensity": 0, "raman_active": true, "kinetic_energy": "O 55%, B 35%", "motion": "bends H₄B₃O₈ groups"}, {"frequency_cm-1": 612, "symmetry": "A2", "relative_intensity": null, "raman_active": true, "kinetic_energy": "O 56%, B 34%", "motion": "bends H₄B₃O₈ groups"}, {"frequency_cm-1": 624, "symmetry": "B2 (∥ b)", "relative_intensity": 0, "raman_active": true, "kinetic_energy": "O 86%", "motion": "bends H₄B₃O₈ groups"}, {"frequency_cm-1": 627, "symmetry": "A1 (∥ c)", "relative_intensity": 0, "raman_active": true, "kinetic_energy": "O 84%", "motion": "bends H₄B₃O₈ groups"}, {"frequency_cm-1": 711, "symmetry": "A1 (∥ c)", "relative_intensity": 1, "raman_active": true, "kinetic_energy": "B 57%, O 41%", "motion": "bends H₄B₃O₈ groups"}, {"frequency_cm-1": 713, "symmetry": "B2 (∥ b)", "relative_intensity": 0, "raman_active": true, "kinetic_energy": "B 53%, O 41%", "motion": "bends H₄B₃O₈ groups"}, {"frequency_cm-1": 728, "symmetry": "A1 (∥ c)", "relative_intensity": 0, "raman_active": true, "kinetic_energy": "O 75%, B 19%"}, {"frequency_cm-1": 729, "symmetry": "B2 (∥ b)", "relative_intensity": 3, "raman_active": true, "kinetic_energy": "O 73%, B 20%"}, {"frequency_cm-1": 765, "symmetry": "B1 (∥ a)", "relative_intensity": 2, "raman_active": true, "kinetic_energy": "H 92%", "motion": "turns H₂O groups"}, {"frequency_cm-1": 766, "symmetry": "A2", "relative_intensity": null, "raman_active": true, "kinetic_energy": "H 86%", "motion": "turns H₂O groups"}, {"frequency_cm-1": 793, "symmetry": "A2", "relative_intensity": null, "raman_active": true, "kinetic_energy": "O 63%, H 21%, B 16%", "motion": "stretches B–O"}, {"frequency_cm-1": 793, "symmetry": "B1 (∥ a)", "relative_intensity": 7, "raman_active": true, "kinetic_energy": "O 71%, B 18%", "motion": "stretches B–O"}, {"frequency_cm-1": 802, "symmetry": "A1 (∥ c)", "relative_intensity": 0, "raman_active": true, "kinetic_energy": "H 89%", "motion": "turns H₂O groups"}, {"frequency_cm-1": 804, "symmetry": "B2 (∥ b)", "relative_intensity": 9, "raman_active": true, "kinetic_energy": "H 86%", "motion": "turns H₂O groups"}, {"frequency_cm-1": 820, "symmetry": "A2", "relative_intensity": null, "raman_active": true, "kinetic_energy": "H 76%", "motion": "bends H₄B₃O₈ groups"}, {"frequency_cm-1": 824, "symmetry": "B1 (∥ a)", "relative_intensity": 5, "raman_active": true, "kinetic_energy": "H 88%", "motion": "bends H₄B₃O₈ groups"}, {"frequency_cm-1": 839, "symmetry": "B1 (∥ a)", "relative_intensity": 2, "raman_active": true, "kinetic_energy": "H 78%"}, {"frequency_cm-1": 840, "symmetry": "A2", "relative_intensity": null, "raman_active": true, "kinetic_energy": "H 84%", "motion": "turns H₂O groups"}, {"frequency_cm-1": 852, "symmetry": "A1 (∥ c)", "relative_intensity": 0, "raman_active": true, "kinetic_energy": "H 69%, B 16%, O 15%"}, {"frequency_cm-1": 856, "symmetry": "B2 (∥ b)", "relative_intensity": 12, "raman_active": true, "kinetic_energy": "H 73%", "motion": "turns H₂O groups"}, {"frequency_cm-1": 876, "symmetry": "B2 (∥ b)", "relative_intensity": 3, "raman_active": true, "kinetic_energy": "H 43%, O 29%, B 28%"}, {"frequency_cm-1": 881, "symmetry": "A1 (∥ c)", "relative_intensity": 3, "raman_active": true, "kinetic_energy": "H 36%, O 36%, B 28%", "motion": "stretches B–O"}, {"frequency_cm-1": 890, "symmetry": "A2", "relative_intensity": null, "raman_active": true, "kinetic_energy": "B 49%, H 28%, O 23%", "motion": "stretches B–O antisymmetrically"}, {"frequency_cm-1": 898, "symmetry": "B1 (∥ a)", "relative_intensity": 2, "raman_active": true, "kinetic_energy": "B 45%, H 29%, O 26%", "motion": "stretches B–O antisymmetrically"}, {"frequency_cm-1": 902, "symmetry": "A1 (∥ c)", "relative_intensity": 10, "raman_active": true, "kinetic_energy": "H 79%", "motion": "bends H₄B₃O₈ groups"}, {"frequency_cm-1": 915, "symmetry": "B2 (∥ b)", "relative_intensity": 11, "raman_active": true, "kinetic_energy": "H 81%", "motion": "bends H₄B₃O₈ groups"}, {"frequency_cm-1": 919, "symmetry": "B1 (∥ a)", "relative_intensity": 0, "raman_active": true, "kinetic_energy": "B 54%, O 23%, H 23%", "motion": "stretches B–O antisymmetrically"}, {"frequency_cm-1": 924, "symmetry": "A2", "relative_intensity": null, "raman_active": true, "kinetic_energy": "B 42%, H 34%, O 24%", "motion": "stretches B–O antisymmetrically"}, {"frequency_cm-1": 928, "symmetry": "A1 (∥ c)", "relative_intensity": 38, "raman_active": true, "kinetic_energy": "H 42%, B 42%, O 17%"}, {"frequency_cm-1": 932, "symmetry": "B2 (∥ b)", "relative_intensity": 7, "raman_active": true, "kinetic_energy": "H 61%, B 26%"}, {"frequency_cm-1": 940, "symmetry": "A1 (∥ c)", "relative_intensity": 5, "raman_active": true, "kinetic_energy": "H 87%", "motion": "bends H₄B₃O₈ groups"}, {"frequency_cm-1": 969, "symmetry": "B1 (∥ a)", "relative_intensity": 2, "raman_active": true, "kinetic_energy": "H 68%, B 21%", "motion": "turns H₂O groups"}, {"frequency_cm-1": 970, "symmetry": "A2", "relative_intensity": null, "raman_active": true, "kinetic_energy": "H 80%", "motion": "turns H₂O groups"}, {"frequency_cm-1": 972, "symmetry": "B2 (∥ b)", "relative_intensity": 0, "raman_active": true, "kinetic_energy": "H 73%, O 17%"}, {"frequency_cm-1": 994, "symmetry": "B1 (∥ a)", "relative_intensity": 0, "raman_active": true, "kinetic_energy": "H 90%", "motion": "bends H₄B₃O₈ groups"}, {"frequency_cm-1": 996, "symmetry": "A2", "relative_intensity": null, "raman_active": true, "kinetic_energy": "H 74%, B 17%"}, {"frequency_cm-1": 1004, "symmetry": "A1 (∥ c)", "relative_intensity": 2, "raman_active": true, "kinetic_energy": "H 61%, B 28%"}, {"frequency_cm-1": 1009, "symmetry": "B2 (∥ b)", "relative_intensity": 0, "raman_active": true, "kinetic_energy": "B 47%, H 33%, O 20%", "motion": "stretches B–O antisymmetrically"}, {"frequency_cm-1": 1032, "symmetry": "A1 (∥ c)", "relative_intensity": 0, "raman_active": true, "kinetic_energy": "O 50%, B 28%, H 22%", "motion": "stretches B–O antisymmetrically"}, {"frequency_cm-1": 1038, "symmetry": "B2 (∥ b)", "relative_intensity": 16, "raman_active": true, "kinetic_energy": "O 52%, B 30%, H 18%", "motion": "stretches B–O antisymmetrically"}, {"frequency_cm-1": 1040, "symmetry": "A2", "relative_intensity": null, "raman_active": true, "kinetic_energy": "O 49%, B 36%, H 16%", "motion": "stretches B–O antisymmetrically"}, {"frequency_cm-1": 1047, "symmetry": "B1 (∥ a)", "relative_intensity": 18, "raman_active": true, "kinetic_energy": "O 45%, B 38%, H 16%", "motion": "stretches B–O antisymmetrically"}, {"frequency_cm-1": 1054, "symmetry": "A1 (∥ c)", "relative_intensity": 2, "raman_active": true, "kinetic_energy": "B 42%, H 29%, O 29%", "motion": "stretches B–O"}, {"frequency_cm-1": 1074, "symmetry": "B2 (∥ b)", "relative_intensity": 2, "raman_active": true, "kinetic_energy": "B 43%, H 39%, O 18%", "motion": "stretches B–O"}, {"frequency_cm-1": 1156, "symmetry": "B1 (∥ a)", "relative_intensity": 21, "raman_active": true, "kinetic_energy": "H 80%", "motion": "bends H₄B₃O₈ groups"}, {"frequency_cm-1": 1169, "symmetry": "A2", "relative_intensity": null, "raman_active": true, "kinetic_energy": "H 77%", "motion": "bends H₄B₃O₈ groups"}, {"frequency_cm-1": 1227, "symmetry": "A2", "relative_intensity": null, "raman_active": true, "kinetic_energy": "H 62%, B 26%", "motion": "bends H₄B₃O₈ groups"}, {"frequency_cm-1": 1233, "symmetry": "B2 (∥ b)", "relative_intensity": 12, "raman_active": true, "kinetic_energy": "H 79%", "motion": "bends H₄B₃O₈ groups"}, {"frequency_cm-1": 1237, "symmetry": "B1 (∥ a)", "relative_intensity": 4, "raman_active": true, "kinetic_energy": "H 58%, B 29%", "motion": "bends H₄B₃O₈ groups"}, {"frequency_cm-1": 1245, "symmetry": "A1 (∥ c)", "relative_intensity": 0, "raman_active": true, "kinetic_energy": "H 79%", "motion": "bends H₄B₃O₈ groups"}, {"frequency_cm-1": 1282, "symmetry": "A1 (∥ c)", "relative_intensity": 8, "raman_active": true, "kinetic_energy": "H 58%, B 33%", "motion": "bends H₄B₃O₈ groups"}, {"frequency_cm-1": 1300, "symmetry": "B2 (∥ b)", "relative_intensity": 1, "raman_active": true, "kinetic_energy": "H 65%, B 26%", "motion": "bends H₄B₃O₈ groups"}, {"frequency_cm-1": 1313, "symmetry": "A2", "relative_intensity": null, "raman_active": true, "kinetic_energy": "B 53%, H 24%, O 24%", "motion": "stretches B–O"}, {"frequency_cm-1": 1331, "symmetry": "B1 (∥ a)", "relative_intensity": 20, "raman_active": true, "kinetic_energy": "B 51%, H 26%, O 23%", "motion": "stretches B–O"}, {"frequency_cm-1": 1347, "symmetry": "A1 (∥ c)", "relative_intensity": 0, "raman_active": true, "kinetic_energy": "B 71%, O 22%", "motion": "stretches B–O"}, {"frequency_cm-1": 1350, "symmetry": "B2 (∥ b)", "relative_intensity": 30, "raman_active": true, "kinetic_energy": "B 73%, O 24%", "motion": "stretches B–O"}, {"frequency_cm-1": 1695, "symmetry": "B1 (∥ a)", "relative_intensity": 2, "raman_active": true, "kinetic_energy": "H 95%", "motion": "bends H₂O groups"}, {"frequency_cm-1": 1697, "symmetry": "A2", "relative_intensity": null, "raman_active": true, "kinetic_energy": "H 94%", "motion": "bends H₂O groups"}, {"frequency_cm-1": 1704, "symmetry": "B2 (∥ b)", "relative_intensity": 0, "raman_active": true, "kinetic_energy": "H 94%", "motion": "bends H₂O groups"}, {"frequency_cm-1": 1705, "symmetry": "A1 (∥ c)", "relative_intensity": 1, "raman_active": true, "kinetic_energy": "H 94%", "motion": "bends H₂O groups"}, {"frequency_cm-1": 2901, "symmetry": "A2", "relative_intensity": null, "raman_active": true, "kinetic_energy": "H 93%", "motion": "stretches O–H"}, {"frequency_cm-1": 2901, "symmetry": "B1 (∥ a)", "relative_intensity": 100, "raman_active": true, "kinetic_energy": "H 93%", "motion": "stretches O–H"}, {"frequency_cm-1": 3004, "symmetry": "A1 (∥ c)", "relative_intensity": 24, "raman_active": true, "kinetic_energy": "H 93%", "motion": "stretches O–H"}, {"frequency_cm-1": 3007, "symmetry": "B2 (∥ b)", "relative_intensity": 28, "raman_active": true, "kinetic_energy": "H 93%", "motion": "stretches O–H"}, {"frequency_cm-1": 3270, "symmetry": "A1 (∥ c)", "relative_intensity": 0, "raman_active": true, "kinetic_energy": "H 94%", "motion": "stretches O–H"}, {"frequency_cm-1": 3273, "symmetry": "B2 (∥ b)", "relative_intensity": 93, "raman_active": true, "kinetic_energy": "H 94%", "motion": "stretches O–H"}, {"frequency_cm-1": 3311, "symmetry": "B1 (∥ a)", "relative_intensity": 0, "raman_active": true, "kinetic_energy": "H 94%", "motion": "stretches O–H"}, {"frequency_cm-1": 3318, "symmetry": "A2", "relative_intensity": null, "raman_active": true, "kinetic_energy": "H 94%", "motion": "stretches O–H"}, {"frequency_cm-1": 3428, "symmetry": "B1 (∥ a)", "relative_intensity": 31, "raman_active": true, "kinetic_energy": "H 94%", "motion": "stretches O–H"}, {"frequency_cm-1": 3430, "symmetry": "A2", "relative_intensity": null, "raman_active": true, "kinetic_energy": "H 94%", "motion": "stretches O–H"}, {"frequency_cm-1": 3453, "symmetry": "A2", "relative_intensity": null, "raman_active": true, "kinetic_energy": "H 94%", "motion": "stretches O–H"}, {"frequency_cm-1": 3460, "symmetry": "A1 (∥ c)", "relative_intensity": 2, "raman_active": true, "kinetic_energy": "H 94%", "motion": "stretches O–H"}, {"frequency_cm-1": 3461, "symmetry": "B1 (∥ a)", "relative_intensity": 23, "raman_active": true, "kinetic_energy": "H 94%", "motion": "stretches O–H"}, {"frequency_cm-1": 3469, "symmetry": "B2 (∥ b)", "relative_intensity": 0, "raman_active": true, "kinetic_energy": "H 94%", "motion": "stretches O–H"}, {"frequency_cm-1": 3491, "symmetry": "A1 (∥ c)", "relative_intensity": 34, "raman_active": true, "kinetic_energy": "H 94%", "motion": "stretches O–H"}, {"frequency_cm-1": 3504, "symmetry": "B2 (∥ b)", "relative_intensity": 9, "raman_active": true, "kinetic_energy": "H 94%", "motion": "stretches O–H"}]}, "ground_state": {"method": "r²SCAN", "program": "dft", "energy_above_hull_meV_per_atom": 0, "magnetic_order": "none"}, "notes_on_the_results": {"notes": ["The second strongest line, at 3273 cm⁻¹, is 93% as strong as the strongest, so a small error could make them change places.", "The Born charges, as means over directions and each element's atoms, are 1.18 for K, 0.60 for H, 2.12 for B and −1.47 for O. A line's dipole needn't follow from the mean Born charges, since their principal values run from 0.22 to 1.57 for H, from 0.36 to 3.05 for B and from −2.49 to −0.82 for O."]}, "run_times": {"this_property": ["r²SCAN DFPT Γ-point phonons, permittivity and Born charges with their ground state (48 atoms, 3×3×3 k-mesh, further k-points of its own for the field's response): 4.8 min on 16 vCPUs (Intel Xeon)."]}}